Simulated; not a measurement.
{"formula": "PdCuAg", "space_group": "C2/m", "property": "Bader charges", "method": {"name": "r²SCAN, with Bader's analysis of the density", "program": "our DFT code", "known_error": "In our tests on over 100 crystals, our DFT code's and VASP's mean charges of an element differed by 0.01 e in the median, and by about 0.3 e at most, in perchlorates, where our DFT code's match a calculation with all the electrons."}, "notes": ["A Bader charge is not an oxidation state: in a salt it's usually smaller, and in an alloy it also counts how the atoms share the space.", "Our own script averages the atoms' charges, and gives any maximum of the density on a bond between two like atoms of a non-metal or metalloid to those atoms.", "Electrons between the atoms, as in an electride, count as an atom's unless the density has a maximum there."], "values": {"mean_charges_e": {"Pd": -0.26, "Cu": 0.21, "Ag": 0.05}, "mean_basin_volumes_Å3": {"Pd": 16.3, "Cu": 11.9, "Ag": 15.6}}, "structure": {"cell": {"a": 8.759, "b": 3.928, "c": 5.495, "beta": 112.31}, "sites": [["Pd", "4i", 0.0145, 0, 0.2667], ["Cu", "4i", 0.3424, 0, 0.4195], ["Ag", "4i", 0.3265, 0, 0.9042]], "relaxed_in": "r²SCAN", "starting_structure": "a calculated one from the Alexandria database"}, "ground_state": {"method": "r²SCAN", "program": "our DFT code", "energy_above_hull_meV_per_atom": 63, "magnetic_order": "none"}, "run_times": {"this_property": ["Our DFT code, r²SCAN single point with Bader charges (6 atoms, 972 k-points): 73 s on 4 vCPUs (Intel Xeon)."]}}